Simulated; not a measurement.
{"formula": "Ti6O2N", "space_group": "P-31m", "property": "relaxed structure and formation energy", "method": {"name": "r²SCAN", "program": "dft", "known_error": "On compounds other than oxides and halides in our tests, it missed measured formation enthalpies by 0.06 eV per atom and volumes by 1.6% on average. Its competing phases and elements may have used any of our builds. Put on one zero, their energies agreed within 0.13 meV per atom in nine of ten, but about one magnetic run in fifty ended in another state."}, "notes": ["A learned potential took the relaxation's first steps, and DFT finished it. No distortion of lower symmetry was looked for, except any that an order of spins or orbitals brings, so the crystal may be unstable against one.", "The hull is built from a list of measured and predicted phases of these elements, in the same method. Most of those were relaxed by a learned potential and then loosely by DFT, which in a few left the potential's cell as it was.", "In our tests the cohesive energies of 22 transition metals missed by 0.4 eV per atom on average, and a compound carries its elements' errors in proportion.", "The states at the Fermi level are averaged over about 0.1 eV.", "The formation energy is relative to ω-Ti (lower in r²SCAN than its usual form), O₂ molecules and N₂ molecules."], "structure": {"cell": {"a": 5.139, "c": 4.765}, "sites": [["Ti", "6k", 0.3312, 0, 0.2562], ["O", "2c", "1/3", "2/3", 0], ["N", "1b", 0, 0, 0.5]], "relaxed_in": "r²SCAN", "before_relaxation": {"source": "a calculated one, made by putting other elements into a structure from the Materials Project or the Crystallography Open Database and relaxing it with the learned potential PET-OMat", "space_group": "P-31m", "cell": {"a": 5.174, "c": 4.77}, "sites": [["Ti", "6k", 0.3304, 0, 0.2559], ["O", "2c", "1/3", "2/3", 0], ["N", "1b", 0, 0, 0.5]]}}, "values": {"formation_energy_eV_per_atom": -1.787, "energy_above_hull_meV_per_atom": 23, "cohesive_energy_eV_per_atom": 6.07, "band_gap_eV": 0.0, "states_at_fermi_level_per_eV_per_atom": 0.67, "unenhanced_sommerfeld_coefficient_mJ_per_K2_per_mol_of_atoms": 1.59, "density_g_per_cm3": 5.08, "volume_Å3_per_atom": 12.11, "magnetic_order": "none", "dimensions_of_bonding": 3, "is_polar": false, "nearest_neighbours_Å": {"Ti–N": 2.06, "Ti–O": 2.11}, "neighbours": {"Ti": "1 N at 2.06 Å, 2 O at 2.11 Å and 12 Ti at 2.88 to 3.00 Å", "O": "6 Ti at 2.11 Å [OTi₆ octahedron]", "N": "6 Ti at 2.06 Å [NTi₆ octahedron]"}, "lowest_mixture_of_other_formulas": [{"formula": "Ti2O", "space_group": "Pnnm", "share_of_atoms": 0.667, "formation_energy_eV_per_atom": -1.986, "structure_is_by_analogy": true}, {"formula": "Ti2N", "space_group": "P4_2/mnm", "share_of_atoms": 0.333, "formation_energy_eV_per_atom": -1.458, "structure_is_from": "the Materials Project"}], "energy_above_that_mixture_meV_per_atom": 23}, "notes_on_the_results": {"notes": ["Through its 2 O and 1 N, Ti shares an edge with 1 Ti, and corners with 13 Ti (Ti–N/O–Ti 89 to 180°).", "Another structure of this formula, one from Alexandria in space group Pnnm, lies 12 meV per atom below the crystal. That structure has a formation energy of −1.799 eV per atom and 12.1 Å³ per atom, and is listed with 18 atoms in its primitive cell. On its own mesh of k-points, that structure's gap is zero in r²SCAN.", "No lower state came from starting with parallel or opposed spins."]}, "run_times": {"relaxation_and_ground_state": ["The learned potential PET-MAD, first guess at the structure, which DFT may not use (9 atoms): 10 s on 4 vCPUs (AMD EPYC).", "r²SCAN single point, 11 runs: from 6 s (9 atoms, 96 k-points, spin-polarised) to 45 s (9 atoms, 392 k-points, spin-polarised, light settings) on 4 vCPUs, summing to 3.0 min.", "r²SCAN relaxation (9 atoms, 392 k-points, 6 steps): 7 s on 4 vCPUs (AMD EPYC 9R45).", "r²SCAN single point with band energies (9 atoms, 8×8×8 k-mesh, bands at 266 k-points): 6 s on 16 vCPUs (AMD EPYC).", "Together these used 15 vCPU-minutes."]}}